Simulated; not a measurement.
{"material": "amorphous Zr₆₄Ta₃₆ oxide", "nominal_atomic_percent": {"O": 68.55, "Ta": 11.32, "Zr": 20.13}, "how_its_cells_were_made": "The learned potential PET-MAD-S 1.6 cooled 6 melts of about 101 atoms (starting temperature 4200 to 4500 K) at 93 to 98 K/ps, with its pressure corrected to DFT's, to 45% of their starting temperature, and then to 300 K in a few ps. VASP, in r²SCAN+rVV10 without spin, then relaxed each glass's atoms and volume at 0 K. Springs kept the hot anions from pairing. So fast a quench leaves more disorder than a real glass has, and the composition may really crystallise or unmix.", "cell": "Number 1 of 6. One cell's values scatter about the glass's.", "atoms_in_the_cell": {"O": 70, "Ta": 12, "Zr": 20}, "structure": {"method": "A learned potential's quench, last relaxed in r²SCAN+rVV10 by our DFT code.", "cubic_cell_side_angstrom": 10.94, "positions_angstrom": {"O": [[0.39, 10.23, 8.02], [4.19, 5.89, 8.29], [9.45, 3.36, 2.95], [1.55, 1.41, 6.71], [10.86, 9.32, 10.9], [7.72, 2.31, 0.36], [3.34, 3.66, 9.0], [10.06, 2.65, 6.07], [1.3, 6.29, 2.04], [10.16, 7.84, 7.97], [10.45, 0.44, 3.21], [7.67, 7.47, 1.76], [8.56, 8.97, 4.03], [0.65, 2.68, 4.12], [3.45, 8.76, 1.74], [7.84, 0.75, 3.3], [3.8, 0.52, 7.77], [10.54, 6.86, 10.56], [4.09, 1.81, 3.27], [4.0, 6.41, 2.92], [6.51, 10.86, 7.62], [6.17, 10.62, 4.76], [2.64, 4.19, 6.15], [3.34, 4.95, 0.69], [10.05, 2.98, 9.47], [4.88, 7.26, 0.23], [4.92, 4.36, 4.31], [1.76, 1.51, 9.7], [2.18, 7.61, 4.34], [6.94, 10.93, 10.27], [6.11, 8.35, 3.5], [3.83, 2.42, 0.82], [9.8, 6.5, 2.86], [2.55, 9.51, 9.01], [5.73, 0.02, 2.23], [4.3, 9.24, 6.14], [2.32, 7.61, 10.6], [4.28, 10.86, 0.14], [7.45, 5.04, 3.59], [1.96, 7.15, 7.79], [0.54, 3.77, 0.93], [1.66, 0.3, 1.44], [5.01, 1.7, 5.64], [8.23, 4.59, 6.52], [10.14, 0.97, 0.32], [0.77, 5.45, 4.64], [7.67, 8.0, 9.99], [8.12, 2.23, 8.12], [10.91, 9.03, 5.6], [6.55, 5.32, 9.42], [3.4, 10.21, 3.94], [1.29, 4.92, 9.77], [8.6, 5.16, 0.6], [8.71, 9.81, 1.48], [9.42, 6.85, 5.4], [5.7, 3.93, 6.96], [9.34, 5.3, 8.59], [7.94, 8.69, 7.19], [6.02, 4.9, 1.35], [2.49, 4.15, 3.11], [5.62, 2.59, 9.65], [5.24, 8.75, 8.85], [6.12, 2.59, 2.23], [0.03, 8.81, 2.47], [9.24, 0.22, 5.9], [0.45, 4.12, 7.38], [6.84, 6.42, 5.68], [7.26, 2.71, 4.72], [8.93, 10.42, 8.78], [4.12, 6.79, 5.71]], "Ta": [[10.83, 10.67, 1.52], [7.21, 9.5, 8.94], [2.02, 0.36, 8.31], [7.39, 9.83, 2.87], [5.25, 4.18, 8.71], [5.14, 0.02, 6.46], [6.56, 4.5, 5.29], [2.93, 6.74, 1.3], [9.76, 9.72, 6.9], [9.35, 3.52, 7.66], [5.91, 1.43, 3.93], [1.1, 3.01, 5.9]], "Zr": [[5.76, 1.44, 0.32], [0.36, 4.42, 2.89], [8.61, 6.66, 7.16], [0.17, 7.61, 4.18], [10.27, 4.84, 10.4], [8.75, 1.3, 9.88], [2.88, 5.59, 4.55], [9.41, 1.66, 4.31], [7.79, 3.79, 1.86], [7.86, 7.01, 3.92], [3.89, 7.73, 7.47], [2.25, 3.26, 10.75], [4.12, 8.4, 4.08], [6.67, 6.46, 0.21], [3.49, 0.13, 2.2], [3.94, 9.0, 10.54], [4.37, 3.89, 2.28], [0.66, 8.3, 9.34], [2.2, 5.13, 8.04], [9.67, 7.84, 1.19]]}}, "density": {"method": "The volume that VASP's r²SCAN+rVV10 gave after the learned potential's quench.", "known_error": "It was 4% from the measured density (root mean square) in 45 oxide glasses and dense films.", "g_per_cm3": 6.49}, "thermal_conductivity": {"method": "Calculated by the harmonic theory of Allen and Feldman, in r²SCAN+rVV10 without spin, by our plane-wave PAW DFT code. That relaxed the cell's atoms again at its volume, to 0.003 eV/Å, and found its force constants by perturbation theory, at 500 eV and Γ. They were interpolated to 4×4×4 wavevectors, with the long-ranged forces of the Born charges. A mode's diffusivity sums its couplings to the others by the heat flux, and we gave that sum's delta function a Gaussian's standard deviation of 1.1 meV, which is four spacings of the lower half of the modes. The modes have Bose–Einstein statistics, and the structure is frozen at every temperature. Anharmonicity, the long free paths of sound waves, any electrons' heat and a film's interfaces are left out.", "known_error": "It usually reads low, and it failed its check on films. For about 55 bulk oxide glasses at room temperature, it gave a median 0.8 of the measured value, and 0.65 to 1.1 for eight in ten. About a quarter of those were measured as diffusivities, which we multiplied by our own heat capacities. For 19 oxide and nitride films the median was 0.8 too, but that range was 0.5 to 1.6, and it predicted the changes between one laboratory's films no better than assuming none. In–Zn and In–Ga–Zn oxides read 0.45 to 0.75, and no oxide of Hf or Zr could be checked. Other temperatures are nearly unchecked, and the cold values can be much lower still, as Si₃N₄'s was at 100 K.", "at_300_k_w_per_m_k": 0.865, "along_x_y_and_z_at_300_k_w_per_m_k": [0.832, 0.894, 0.87], "by_temperature_w_per_m_k": {"100 K": 0.411, "150 K": 0.581, "200 K": 0.707, "250 K": 0.799, "300 K": 0.865, "400 K": 0.95, "500 K": 0.997, "600 K": 1.03}}, "dielectric_response": {"method": "Perturbation theory in r²SCAN+rVV10 by our DFT code, on a shifted 2×2×2 mesh, with the ions' part from the harmonic modes at Γ. One soft mode can dominate that part in a cell.", "known_error": "These weren't themselves checked against measurements. In 356 oxide cells both constants were a median 2% above those of a method in VASP, whose static constant erred by about 25% against measured oxides. That one was 1.6 to 1.8 times too high for five of nine films with much La or Zr, and only 0.4 to 0.6 of the four highest measured constants, those of Nb₂O₅, SrTa₂O₆, LaLuO₃ and a bismuth borate.", "electronic_dielectric_constant": 4.57, "static_dielectric_constant": 22.3, "mean_born_charges_e": {"O": -2.55, "Ta": 6.01, "Zr": 5.32}}, "run_times": ["r²SCAN+rVV10 relaxation, perturbation theory with a field and Allen–Feldman sums in our DFT code (102 atoms): 566 s on 16 vCPUs (AMD EPYC)."]}